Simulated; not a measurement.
{"formula": "InNbO4", "space_group": "P2/c", "property": "point defect", "of": {"defect": "N on O's site", "site": ["O", "4g", 0.2851, 0.3974, 0.0615]}, "method": {"name": "HSE06 supercell at one k-point, with the atoms relaxed from where r²SCAN left them after a search in PBEsol, and corrected for its size, with r²SCAN's changes of energy in a larger supercell of 240 atoms", "program": "VASP 6.6.1, with our DFT code for the band gap and the permittivities, and pydefect 0.10.1 for the correction", "known_error": "Only two deep acceptors' levels were checked, which were 0.06 and 0.13 eV deeper than measured; those tests had no larger supercell and no relaxation in the hybrid."}, "notes": ["Only the nearest neighbours are listed, so longer bonds may be left out. An element's sites are numbered in the order in which the structure lists them.", "In such a compound of Nb, HSE06's gap may be too wide as well as too narrow, and the levels' depths err with it.", "The remaining notes are on the crystal's structure and ground state.", "In a wide-gap oxide of Ti, V, Nb, Ta, Mo or W, the gap in r²SCAN is typically 0 to 15% below the measured edge of absorption, by our tests."], "caution": "Some of these results are doubtful; see the notes after them.", "values": {"host_band_gap_eV": 4.87, "stable_charges": null, "transition_levels": [{"charges": "+3/+2", "above_valence_band_eV": 1.36, "below_conduction_band_eV": 3.52}, {"charges": "+2/+1", "above_valence_band_eV": null, "below_conduction_band_eV": null}, {"charges": "+1/0", "above_valence_band_eV": null, "below_conduction_band_eV": null}, {"charges": "0/-1", "above_valence_band_eV": 2.1, "below_conduction_band_eV": 2.77}], "capture_of_a_carrier": {"charge_before": 0, "captures": "electron", "zero_phonon_line_eV": 2.77, "relaxation_energy_eV": 1.31, "mean_phonon_energy_meV": 59, "huang_rhys_factor": 22.2, "classical_barrier_to_nonradiative_capture_eV": 0.41, "emission_peak_if_radiative_eV": 1.46, "emission_width_at_300_K_eV": 0.73}}, "structure": {"cell": {"a": 4.858, "b": 5.798, "c": 5.153, "beta": 91.02}, "sites": [["In", "2e", 0, 0.1811, 0.25], ["Nb", "2f", 0.5, 0.6782, 0.25], ["O", "4g", 0.2403, 0.1188, 0.5985], ["O", "4g", 0.2851, 0.3974, 0.0615]], "relaxed_in": "r²SCAN", "starting_structure": "a measured one from the Crystallography Open Database"}, "ground_state": {"method": "r²SCAN", "program": "our DFT code", "energy_above_hull_meV_per_atom": 0, "magnetic_order": "none"}, "notes_on_the_results": {"notes": ["Charges from +3 to −1 were calculated, in a supercell of 96 atoms whose images lie 11.3 Å apart. There, at one mean-value k-point, away from Γ, VASP relaxed 79 defect structures with PBEsol, and then, with r²SCAN, the best at each charge that the defect held. A relaxation stops, often at its first step in the second functional, once it is predicted to gain under 4 meV more in the first or 8 meV in the second, and that gain is counted. One that runs out of steps may have up to 50 meV left. The size correction (after Kumagai and Oba) uses a static permittivity of 16 to 26 by axis. Each of two sites of O had its own search through the charges. The numbers here are for the site O2, on which the defect costs least in r²SCAN, to within 0.05 eV, at a charge of 0.", "VASP then relaxed the perfect cell and five of the defect's structures in HSE06, on the same lattice. The perfect cell's atoms moved by up to 0.02 Å, which gained 0.12 eV, and the defect's structures were given the same moves beforehand. The valence-band top is the perfect cell's highest level, moved by r²SCAN's step from its k-point to the true top. The gap of 4.87 eV is HSE06's by our DFT code on r²SCAN's structure, plus the 0.07 eV by which relaxing widened it at the cell's k-point.", "The study in r²SCAN has these doubts. The closed shell at a charge of +1 came out unstable beside a stable open one, from whose structure it wasn't started. So a lower form or spin of it may have been missed, and its energy and levels aren't settled. That charge may be the lowest in mid-gap, so the energy there isn't settled. The hybrid started only from its structures, so a level beside a charge of +1 isn't settled here either.", "With r²SCAN, VASP also relaxed the states that are stable or nearly so in a larger supercell, of 240 atoms whose images lie 15.5 Å apart, and corrected them likewise. That changed their energies by −0.02 eV at +3, +0.07 eV at +2, −0.03 eV at +1, 0.00 eV at 0 and 0.00 eV at −1. HSE06 wasn't run in that cell, and its energies at those charges are given the same changes.", "As the Fermi level rises through the gap, the defect's charge seems to go from +3 to +2, then +1, then 0, then −1. (+3/+2) lies 1.36 eV above the valence-band top and 3.52 eV below the conduction-band bottom. (+2/+1) isn't settled, and came out 1.94 eV above the valence-band top and 2.94 eV below the conduction-band bottom. (+1/0) isn't settled, and came out 1.94 eV above the valence-band top and 2.94 eV below the conduction-band bottom. (0/−1) lies 2.10 eV above the valence-band top and 2.77 eV below the conduction-band bottom.", "Counting from the valence-band top, the study from r²SCAN's energies, in HSE06's gap of 4.80 eV on r²SCAN's structure, has (+3/+2) at 1.15 eV; (+2/0) at 1.83 eV; (0/−1) at 2.13 eV. Not all of that study's levels are settled.", "At a charge of −1, it has 2 Nb at 1.92 to 2.04 Å and 1 In at 2.10 Å, where O had 2 Nb at 1.97 to 2.15 Å and 1 In at 2.12 Å. At a charge of 0, with one unpaired electron and 73% of the atoms' spin on one N, it has 2 Nb at 2.09 to 2.19 Å, 1 In at 2.12 Å and 1 O at 2.54 Å, where O had 2 Nb at 1.97 to 2.15 Å, 1 In at 2.12 Å and 1 O at 2.49 Å. At a charge of +1, it has 1 O at 1.47 Å, 1 Nb at 2.12 Å and 1 In at 2.20 Å, where O had 2 Nb at 1.97 to 2.15 Å and 1 In at 2.12 Å (of which 1 Nb is now 2.18 Å away), and lies 0.7 Å off the site, and one O atom has moved 0.8 Å towards the defect's site. At a charge of +2, with one unpaired electron and 63% of the atoms' spin on one N, it has 1 O at 1.35 Å and 1 In at 2.15 Å, where O had 2 Nb at 1.97 to 2.15 Å and 1 In at 2.12 Å (of which 2 Nb are now 2.42 to 2.74 Å away), and lies 0.8 Å off the site, and one O atom has moved 1.0 Å towards the defect's site. At a charge of +3, it has 2 O at 1.43 Å and 1 Nb at 2.11 Å, where O had 2 Nb at 1.97 to 2.15 Å and 1 In at 2.12 Å (of which 1 In is now 2.61 Å away and 1 Nb is now 3.48 Å away), and lies 1.7 Å off the site.", "The defect's own relaxation in HSE06 gained 0.05 eV at +3, 0.06 eV at +2, 0.03 eV at +1, 0.02 eV at 0 and 0.01 eV at −1.", "At a charge of 0 the defect can capture an electron from the conduction-band bottom, which frees 2.77 eV. The atoms then move, by 2.6 amu^½ Å in mass-weighted distance, and give 1.31 eV to phonons, so the emission peaks at 1.46 eV. Of that relaxation, 0.31 eV is the correction for the cell's size, mostly for the ions' polarisation beyond it. The motion and its forces are only those within the cell. By the forces that set off that motion, the phonons' mean energy is 59 meV, and so the Huang–Rhys factor is 22. That makes the band 0.66 eV wide at half its height in the cold, and 0.73 eV at 300 K. The two states' parabolas cross 0.41 eV up, which is the classical barrier to capture without light. Any error in HSE06's gap passes into these energies. Stiff modes rule the phonons' mean energy, so the Huang–Rhys factor is a lower bound. In our one test, HSE06 put the emission of C in GaN 0.6 eV too low.", "The levels on the other site are only for information, and are from r²SCAN's energies in the first supercell, counted from HSE06's valence-band top. On O1 it costs 0.04 eV more in mid-gap, and has (+3/+2) at 1.60 eV; (+2/0) at 1.80 eV; (0/−1) at 2.10 eV."]}, "run_times": {"this_property": ["Our DFT code, r²SCAN single point (12 atoms, 72 k-points): 4 s on 4 vCPUs (AMD EPYC 9R45).", "Our DFT code, HSE06 single point with band energies (12 atoms, 36 k-points, bands at 12 k-points): 70 s on 16 vCPUs (AMD EPYC).", "Our DFT code, r²SCAN single point with band energies (12 atoms, 128 k-points, bands at 4 k-points): 10 s on 4 vCPUs (AMD EPYC).", "Our DFT code, r²SCAN DFPT Γ-point phonons, permittivity and Born charges with their ground state (12 atoms, 72 k-points, further k-points of its own for the field's response): 79 s on 4 vCPUs (Intel Xeon Platinum 8375C).", "pydefect, finite-size charge corrections, 90 runs: 2 to 4 s each on 4 vCPUs, summing to 4.2 min.", "Its runs, timed or not, include those on the perfect crystal, and the semilocal search for the defect's structures."]}}